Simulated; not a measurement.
{"formula": "Sc2Se3", "space_group": "Fddd", "property": "point defect", "of": {"defect": "interstitial Li"}, "method": {"name": "HSE06 supercell at one k-point, with the atoms held where r²SCAN left them after a search in PBEsol, and corrected for its size", "program": "VASP 6.6.1, with our DFT code for the band gap and the permittivities, and pydefect 0.10.1 for the correction", "known_error": "This sort of defect wasn't checked systematically, but donors' levels deeper than 0.1 eV were 0.3 eV from measured ones on average, and anion vacancies' 0.5 eV."}, "notes": ["Charges from +1 to −1 were calculated, in a supercell of 60 atoms whose images lie 10.9 Å apart. There, at one mean-value k-point, away from Γ, VASP relaxed eight defect structures with PBEsol, and then, with r²SCAN, the best at each charge that the defect held. A relaxation stops, often at its first step in the second functional, once it is predicted to gain under 4 meV more in the first or 8 meV in the second, and that gain is counted. One that runs out of steps may have up to 50 meV left. The size correction (after Kumagai and Oba) uses a static permittivity of 21 to 22 by axis.", "Only its likeliest places were calculated, so a lower one may have been missed. Only the nearest neighbours are listed, so longer bonds may be left out.", "A shallow level's depth isn't the hybrid's own, since the model takes its mass and permittivity from the study in r²SCAN."], "caution": "Some of these results are doubtful; see the notes after them.", "structure": {"origin_choice": 2, "cell": {"a": 7.724, "b": 10.88, "c": 23.077}, "sites": [["Sc", "16g", 0.125, 0.125, 0.042], ["Sc", "16g", 0.125, 0.125, 0.3762], ["Se", "16e", 0.3704, 0.125, 0.125], ["Se", "32h", 0.1198, 0.3722, 0.2066]], "relaxed_in": "r²SCAN", "starting_structure": "a calculated one from the Materials Project"}, "values": {"host_band_gap_eV": 1.46, "stable_charges": [1, 0], "transition_levels": [{"charges": "+1/0", "above_valence_band_eV": 1.44, "below_conduction_band_eV": 0.02, "kind": "shallow donor"}]}, "ground_state": {"method": "r²SCAN", "program": "our DFT code", "energy_above_hull_meV_per_atom": 0, "magnetic_order": "none"}, "notes_on_the_results": {"notes": ["VASP then ran HSE06 on two of the defect's structures and on the perfect cell, with the atoms held. Those are the states that were stable in r²SCAN or might become so, and the hybrid hasn't tested any other charge. The valence-band top is the perfect cell's highest level, moved by r²SCAN's step from its k-point to the true top, and the gap of 1.5 eV is HSE06's by our DFT code.", "As the Fermi level rises through the gap, the defect's charge goes from +1 to 0. (+1/0) is shallow: no deeper state of its electron was found, and a hydrogen-like model with a calculated band mass of 0.52 free-electron masses binds it by roughly 0.016 eV. No negative state was found to be stable in the gap.", "Counting from the valence-band top, the study from r²SCAN's energies, in the same gap, has (+1/0) shallow, about 0.016 eV from the conduction-band bottom by a hydrogen-like model.", "At a charge of +1, it has 6 Se at 2.73 to 2.77 Å.", "In HSE06 some of the charge is in a band at a charge of 0, so that state is left out.", "These further numbers aren't settled. A state at a charge of 0 isn't counted, since some of the charge is in a band. If it is counted, then by HSE06's own states, at +1 and 0, (+1/0) lies 0.18 eV inside the conduction band. The energy of so spread an electron depends on the cell. At its one k-point, the perfect crystal's lowest empty level lies 0.36 eV above the conduction-band bottom, and the electron gains up to 0.09 eV by exchange with itself.", "The remaining notes are on the crystal's structure and ground state.", "At its size, the gap in r²SCAN is typically 20 to 40% too narrow, by our tests, and can be under half the real one."]}, "run_times": {"this_property": ["Our DFT code, r²SCAN single point (20 atoms, 25 k-points): 17 s on 4 vCPUs (Intel Xeon Platinum 8488C).", "Our DFT code, HSE06 single point (20 atoms, 32 k-points): 48 min on 32 vCPUs (AMD EPYC).", "Our DFT code, r²SCAN single point with band energies (20 atoms, 63 k-points, bands at 4 k-points): 27 s on 4 vCPUs (AMD EPYC).", "Our DFT code, r²SCAN DFPT Γ-point phonons, permittivity and Born charges with their ground state (20 atoms, 48 k-points, further k-points of its own for the field's response): 8 s on one H100 GPU.", "pydefect, finite-size charge corrections, 9 runs: 2 to 4 s each on 4 vCPUs, summing to 22 s.", "Its runs, timed or not, include those on the perfect crystal, and the semilocal search for the defect's structures."]}}